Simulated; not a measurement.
{"formula": "Ca2Rh5Sn4", "space_group": "Fmmm", "property": "electric field gradients and quadrupole couplings", "method": {"name": "r²SCAN", "program": "dft", "known_error": "In our tests on 74 crystals, 83 quadrupole couplings of various elements lay typically 10% from the measured ones, and within 25% four times in five, though small ones can be far off."}, "notes": ["The gradients are for atoms at rest. Vzz is the tensor's principal value of largest size. A coupling is the size of eQVzz/h, for the isotope's tabulated quadrupole moment Q (Stone, IAEA, INDC(NDS)-0833, 2021). A site's number counts its element's sites in the structure's order.", "Spin–orbit coupling is left out, which can move the gradients at and beside Sn. In our tests it moved some heavy elements' by next to nothing, and Bi's in Bi₂Se₃ by over half."], "caution": "Some of these results are doubtful; see the notes after them.", "structure": {"cell": {"a": 5.9, "b": 10.052, "c": 15.728}, "sites": [["Ca", "8i", 0, 0, 0.3858], ["Rh", "4a", 0, 0, 0], ["Rh", "8e", 0.25, 0.25, 0], ["Rh", "8f", 0.25, 0.25, 0.25], ["Sn", "16m", 0, 0.1615, 0.1289]], "relaxed_in": "r²SCAN", "starting_structure": "a calculated one from the Alexandria database"}, "values": {"sites": {"Ca": {"Vzz_1e21_V_per_m2": 1.66, "asymmetry": 0.44, "Vzz_axis": "along c (towards a neighbouring Ca)", "isotope": "43Ca", "quadrupole_coupling_size_MHz": 1.64, "highest_NQR_line_MHz": 0.345}, "Rh1": {"Vzz_1e21_V_per_m2": 4.3, "asymmetry": 0.46}, "Rh2": {"Vzz_1e21_V_per_m2": 5.8, "asymmetry": 0.25}, "Rh3": {"Vzz_1e21_V_per_m2": -4.6, "asymmetry": 0.01}, "Sn": {"Vzz_1e21_V_per_m2": -19.4, "asymmetry": 0.63}}}, "ground_state": {"method": "r²SCAN", "program": "dft", "energy_above_hull_meV_per_atom": 54, "magnetic_order": "none"}, "notes_on_the_results": {"notes": ["At Rh1, Rh2, Rh3 and Sn, a coarser mesh of k-points may change the gradient by up to a quarter, or by 0.04 × 10²¹ V/m² where it is small."]}, "run_times": {"this_property": ["r²SCAN single point with electric field gradients, 2 runs (11 atoms): 13 s (448 k-points) and 17 s (768 k-points) on 16 vCPUs (AMD EPYC)."]}}